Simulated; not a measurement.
{"defect": "Ge in place of Si", "place": "0.9 Å into the amorphous SiO₂ from interface 2, Si₃N₄ under SiO₂", "stack": "SiO₂ on Si₃N₄", "series": ["an impurity on one Si site of amorphous SiO₂ (at atom Si153) in a stack of SiO₂ on Si₃N₄, by its element"], "model": "The clean cell has 264 atoms and is 11.3 × 11.3 Å in the plane. It repeats 14 Å of amorphous Si₃N₄ and 12 Å of amorphous SiO₂, with no vacuum. The two glasses are one small, fully bonded network, of about 2.8 g/cm³ in the nitride and 2.3 in the oxide. 7% of the nitride's atoms are H, which its band edges and permittivity leave out. The cell is one of 48 networks that were annealed by switching bonds under a model of springs, with 11 H atoms on chosen sorts of site. The learned potential PET-MAD relaxed the lowest, and r²SCAN chose among eight for a low energy, a clean gap and a usual density. The cell was aged until 47 anneals and pushes with PET-MAD proposed nothing that r²SCAN put 0.01 eV lower. r²SCAN then relaxed its atoms and its period. A real interface has many local structures, and this is only one.", "method": "Plane-wave PAW DFT in our DFT code, with waves that fade out about a cutoff of 510 eV and end at 561, the one k-point (¼, ¼, ¼) and 0.01 eV of Gaussian smearing. The meta-GGA r²SCAN and the screened hybrid HSE06 each relaxed all the atoms, at a fixed lattice. The learned potential PET-MAD, which knows no charge, relaxed 48 starts near this site and proposed 12 forms. Rough neutral single points, and then the relaxed states' orbitals, suggested which charges could be stable with the Fermi level between about -1.6 and 5.1 eV on HSE06's scale below. No charge past ±4 was tried, nor past ±2 in a cell that differs from the clean one only by an O atom or an added H. r²SCAN relaxed the likeliest forms, and some that were built by rule, with the charge +2, +1, 0, −1 or −2. In each charge that it held, it also relaxed any new form among the lowest two that another learned potential found from those forms and 32 or more distortions. That search had two rounds, whose starts and forms are counted together, repeats included. The second had more and other distortions, and handed up to twice as many forms to r²SCAN. HSE06 relaxed the lowest of them and further starts, with the charge 0, −1 or −2. Each charge's lowest state was then solved again, in every functional, with a free spin and a search for lower electronic states. A charge counts only if it stays at the defect. Its periodic images are removed by this study's own solution of Komsa and Pasquarello's model, with a Gaussian charge and a fitted dipole between layers of calculated permittivity, lined up at the far atoms. As a check, HSE06 relaxed each state again in a cell of twice the area, without that search. A layer's band edges are calculated apart, in the same functional on a k-mesh, and lined up by the potential at its inner atoms. They are the bulk material's, and lack a thin layer's confinement, though a monolayer's are those of the lone sheet. A crystal's have r²SCAN's shift from spin–orbit coupling, which nothing else has, and a glass's lie in the tails of its bands. No energy has vibrations or temperature.", "known_errors": "Against 10 measured levels of dangling bonds at Si and SiC under SiO₂, HSE06 was 0.58 eV off on average (28% of the gap). That failed our check, as it did no better between like cases than predicting no change. On Si its +1/0 levels were on average 0.31 eV too low (28%), and its 0/−1 levels 0.13 eV too high (12%). On SiC those of a C adatom over a second-layer C, which may not be the measured centre, were 2.01 eV too high (62%). Against 46 measured levels of main-group defects in bulk crystals, placed in the middle of such stacks' channels, HSE06 gave a value for 43, and was 0.13 eV off on average (7% of the gap). That missed our marks, but beat predicting no change between like cases. Against 24 measured levels of transition metals placed likewise, HSE06 was 0.18 eV off on average (13% of the gap). That passed our check. Against 9 measured levels in insulators, which are less surely assigned, HSE06 gave a value for 7, and was 0.54 eV off on average (8% of the insulator's calculated gap), mostly too low. That missed our marks, but beat predicting no change between like cases. Against 36 measured valence offsets at insulators, HSE06 was 0.73 eV off on average (36% of their size), mostly too low. That missed our marks, but beat predicting no change between like cases. HSE06's isotropic hyperfine couplings were a median of 22% from 9 measured ones. That missed our marks, but beat predicting no change between like cases. This stack's HSE06 barrier for holes from amorphous Si₃N₄ into amorphous SiO₂, as a mean over its interfaces, is 0.28 eV (11%) under one laboratory's measurement. At the nitride's K centre (a dangling bond on Si with three N behind it), HSE06 had the neutral's spin on that Si, as measured, at 6 of 6 sites, and the measured negative U at 2 of 6 sites (with no value at 1). The mean of its two levels was 1.22 eV too low (27% of the gap). This is no independent check. A 4×4 k-mesh moved r²SCAN's formation energies of seven defects by up to 0.03 eV (about 1%) in a stack on Si that is 12 Å wide, and a Si vacancy's by 0.18 eV (about 5%) in one of 11 Å. The search for forms had one round unless the method says two, and it can miss a lower one, above all in a glass. After one round, a harder search put some charge over 0.1 eV lower in r²SCAN in 18 of 70 random defects, by 0.55 eV on average (19% of those formation energies) and up to 1.3. After two, a third round did so in 8 of 50 others, by 0.47 eV on average (23% of those formation energies) and up to 1.0. A state with fewer than two unpaired electrons had our DFT code's light search for lower electronic states, and its standard one lowered none of 180 such states. In 139 defects, VASP's r²SCAN levels on the same structures differed by 0.02 eV on average (0.8% of the first layer's HSE06 gap).", "notes": ["The defect may have further levels in its own layer's wider gap, since a charge whose orbital lies in the bands of amorphous Si₃N₄ can't be kept on it here."], "conventions": "Edges, levels and orbitals count from each functional's own valence edge of amorphous Si₃N₄, where that layer comes nearest to the defect. A formation energy has the Fermi level there, and exchanges atoms with Ge and Si. A solid element has its r²SCAN structure, a dense k-mesh, and no spin unless it's Cr, Mn, Fe, Co or Ni. Atoms keep their numbers in the clean stack. The near atoms' places count from the defect's centre, with z across the layers. Each is at its periodic image nearest that, so a bond may cross the cell's edge. An IAO charge is an atom's charge in our DFT code's intrinsic atomic orbitals. A distortion includes any shift of whole layers against each other, which so small a cell can exaggerate.", "the_site_in_the_clean_stack_in_HSE06": {"atoms": [{"atom": "Si153", "bonds_angstrom": ["O 1.621", "O 1.631", "O 1.643", "N 1.709"], "bond_angles_degrees": [95.8, 98.7, 106.1, 113.4, 114.9, 128.6], "iao_charge": 1.75}]}, "band_edges_eV": {"HSE06": {"amorphous Si₃N₄": {"valence": 0.0, "conduction": 4.44}, "amorphous SiO₂": {"valence": -2.33, "conduction": 5.14}}, "HISS": {"amorphous Si₃N₄": {"valence": 0.0, "conduction": 5.27}, "amorphous SiO₂": {"valence": -2.55, "conduction": 6.0}}, "TASK": {"amorphous Si₃N₄": {"valence": 0.0, "conduction": 4.51}, "amorphous SiO₂": {"valence": -2.29, "conduction": 6.21}}, "r²SCAN": {"amorphous Si₃N₄": {"valence": 0.0, "conduction": 3.55}, "amorphous SiO₂": {"valence": -2.11, "conduction": 4.25}}}, "lowest held charges as the Fermi level rises through the gap of amorphous Si₃N₄": {"HSE06": ["0", "−2"], "HISS": ["0", "−2"], "TASK": ["0", "−1", "−2"], "r²SCAN": ["0", "−2"]}, "charge_transition_levels": [{"charges": "0/−1", "eV": {"HSE06": 3.34, "HISS": 3.96, "TASK": 2.76, "r²SCAN": 2.51}, "against amorphous Si₃N₄": {"in the gap": ["HSE06", "HISS", "TASK", "r²SCAN"]}, "in_HSE06": {"both_charges_can_be_the_lowest": false, "mass_weighted_distortion_angstrom_root_u": 5.3, "from the edges of amorphous Si₃N₄, eV": {"over_valence": 3.34, "under_conduction": 1.11}, "from the edges of amorphous SiO₂, eV": {"over_valence": 5.67, "under_conduction": 1.8}, "at the fixed atoms of charge −1": {"vertical_level_eV": 1.14, "relaxation_energy_eV": 2.19}, "eV in a cell of twice the area": 3.32}}, {"charges": "0/−2", "eV": {"HSE06": 3.21, "HISS": 3.82, "TASK": 2.78, "r²SCAN": 2.49}, "against amorphous Si₃N₄": {"in the gap": ["HSE06", "HISS", "TASK", "r²SCAN"]}, "in_HSE06": {"both_charges_can_be_the_lowest": true, "mass_weighted_distortion_angstrom_root_u": 9.6, "note": "The two charges differ in their bonds, so the distortion and any relaxation energy include that rebonding, which may have a barrier.", "from the edges of amorphous Si₃N₄, eV": {"over_valence": 3.21, "under_conduction": 1.23}, "from the edges of amorphous SiO₂, eV": {"over_valence": 5.55, "under_conduction": 1.93}, "eV in a cell of twice the area": 3.21}}, {"charges": "−1/−2", "eV": {"HSE06": 3.09, "HISS": 3.68, "TASK": 2.8, "r²SCAN": 2.47}, "against amorphous Si₃N₄": {"in the gap": ["HSE06", "HISS", "TASK", "r²SCAN"]}, "in_HSE06": {"both_charges_can_be_the_lowest": false, "mass_weighted_distortion_angstrom_root_u": 5.6, "note": "The two charges differ in their bonds, so the distortion and any relaxation energy include that rebonding, which may have a barrier.", "from the edges of amorphous Si₃N₄, eV": {"over_valence": 3.09, "under_conduction": 1.36}, "from the edges of amorphous SiO₂, eV": {"over_valence": 5.42, "under_conduction": 2.05}, "at the fixed atoms of charge −2": {"vertical_level_eV": 1.06, "relaxation_energy_eV": 2.03}, "eV in a cell of twice the area": 3.09}}], "U = E(q+1) + E(q−1) − 2E(q), in eV, by q": {"−1": {"HSE06": -0.25, "HISS": -0.28, "TASK": 0.04, "r²SCAN": -0.05}}, "charge_states": [{"charge": "0", "formation_energy_eV": {"HSE06": 3.3, "HISS": 3.51, "r²SCAN": 3.35}, "in_HSE06": {"net_spin_moment_mu_B": 0, "atoms": [{"atom": "Ge265", "bonds_angstrom": {"O192": 1.742, "O231": 1.744, "O238": 1.76, "N20": 1.797}, "bond_angles_degrees": [93.4, 95.9, 105.8, 113.6, 115.1, 133.7], "iao_charge": 1.61}], "new_bonds_angstrom": {"N20–Ge265": 1.8, "O192–Ge265": 1.74, "O231–Ge265": 1.74, "O238–Ge265": 1.76}, "largest_move_of_a_host_atom_angstrom": {"within 5 Å": 0.17, "beyond": 0.07}, "included_correction_for_periodic_images_eV": 0.0, "near_atoms_angstrom": {"Ge265": [0.0, 0.0, 0.0], "O192": [0.89, -1.37, 0.61], "O231": [-1.19, -0.99, -0.8], "O238": [1.21, 1.14, -0.58], "N20": [-0.69, 1.08, 1.26], "Si180": [2.21, 1.69, 0.61], "Si112": [0.99, -1.64, 2.18], "O228": [-1.25, 2.66, -0.72], "O261": [2.49, 0.47, 1.65], "Si137": [-1.16, -2.66, -0.86], "Si179": [-1.45, 2.53, 0.88], "O204": [1.45, -0.98, -2.52], "Si177": [-0.96, 0.7, 2.86], "N41": [0.23, -0.5, 3.19], "O223": [0.11, -3.1, -1.72], "N18": [1.72, 2.94, 1.7], "Si160": [0.6, -2.28, -3.0]}}, "change of HSE06's formation energy in a cell of twice the area, eV": 0.0}, {"charge": "−1", "formation_energy_eV": {"HSE06": 6.64, "HISS": 7.47, "r²SCAN": 5.87}, "in_HSE06": {"net_spin_moment_mu_B": 1, "atoms": [{"atom": "Ge265", "bonds_angstrom": {"O192": 1.81, "N20": 1.894, "O231": 1.902, "O238": 1.91}, "bond_angles_degrees": [87.2, 87.6, 94.1, 100.8, 103.2, 170.9], "iao_charge": 1.14}], "new_bonds_angstrom": {"N20–Ge265": 1.89, "O192–Ge265": 1.81, "O231–Ge265": 1.9, "O238–Ge265": 1.91}, "largest_move_of_a_host_atom_angstrom": {"within 5 Å": 0.8, "beyond": 0.12}, "hirshfeld_spins": {"Ge265": 0.52, "O231": 0.15, "O238": 0.11}, "hyperfine_couplings_MHz": [{"atom": "Ge265", "isotope": "Ge-73", "isotropic": -796.1, "principal_values": [-831.0, -780.4, -776.8]}, {"atom": "O238", "isotope": "O-17", "isotropic": -143.2, "principal_values": [-177.3, -126.4, -125.8]}, {"atom": "O231", "isotope": "O-17", "isotropic": -123.1, "principal_values": [-173.8, -98.0, -97.6]}, {"atom": "O192", "isotope": "O-17", "isotropic": -20.2, "principal_values": [-26.3, -17.4, -17.1]}], "localised_orbitals": [{"eV": 1.98, "spin": "up", "filling": 1.0, "share_on_the_near_atoms": 0.94, "largest_shares": {"Ge265": 0.46, "O231": 0.16, "O238": 0.12}}, {"eV": 4.49, "spin": "down", "filling": 0.0, "share_on_the_near_atoms": 0.88, "largest_shares": {"Ge265": 0.44, "O231": 0.14, "O238": 0.1}}], "included_correction_for_periodic_images_eV": 0.16, "near_atoms_angstrom": {"Ge265": [-0.11, 0.03, -0.27], "O192": [1.01, -1.18, 0.49], "N20": [-0.64, 1.1, 1.2], "O238": [1.27, 1.31, -0.59], "O231": [-1.45, -1.32, -0.23], "Si112": [0.98, -1.58, 2.02], "Si180": [2.22, 1.73, 0.61], "Si177": [-0.93, 0.68, 2.78], "Si179": [-1.42, 2.53, 0.87], "O204": [1.51, -1.03, -2.49], "O261": [2.55, 0.56, 1.69], "O228": [-1.3, 2.74, -0.72], "N41": [0.24, -0.51, 3.14], "Si137": [-1.3, -2.83, -0.77], "O223": [0.05, -3.08, -1.61], "Si160": [0.58, -2.3, -2.9], "N18": [1.76, 3.0, 1.7]}}, "change of HSE06's formation energy in a cell of twice the area, eV": -0.01, "higher_forms_without_the_electronic_search": {"r²SCAN": [{"eV_higher": 1.33, "net_spin_moment_mu_B": 1, "new_bonds_angstrom": {"N20–Si141": 1.66, "Si177–O228": 1.62, "O192–Ge265": 1.85, "O228–Ge265": 2.15, "O231–Ge265": 1.93, "O238–Ge265": 1.86}, "broken_bonds_angstrom": {"N20–Si177": 4.05, "Si141–O228": 3.79}}]}}, {"charge": "−2", "formation_energy_eV": {"HSE06": 9.72, "HISS": 11.16, "r²SCAN": 8.33}, "in_HSE06": {"net_spin_moment_mu_B": 0, "atoms": [{"atom": "Ge265", "bonds_angstrom": {"O192": 1.877, "O238": 1.917, "N20": 1.994}, "bond_angles_degrees": [84.3, 90.3, 97.1], "iao_charge": 0.71}], "new_bonds_angstrom": {"N20–Ge265": 1.99, "Si101–O231": 1.82, "O192–Ge265": 1.88, "O238–Ge265": 1.92}, "largest_move_of_a_host_atom_angstrom": {"within 5 Å": 1.72, "beyond": 0.21}, "localised_orbitals": [{"eV": 1.83, "spin": "both", "filling": 1.0, "share_on_the_near_atoms": 0.9, "largest_shares": {"Ge265": 0.48, "N20": 0.11, "O238": 0.08}}], "included_correction_for_periodic_images_eV": 0.51, "near_atoms_angstrom": {"Ge265": [-0.1, 0.02, -0.41], "O192": [1.12, -1.11, 0.47], "N20": [-0.62, 1.11, 1.18], "O238": [1.27, 1.34, -0.62], "O231": [-1.23, -1.99, 0.53], "Si112": [0.95, -1.61, 1.97], "Si180": [2.2, 1.74, 0.6], "Si177": [-0.92, 0.69, 2.74], "Si179": [-1.42, 2.51, 0.86], "O228": [-1.31, 2.75, -0.74], "O204": [1.58, -1.08, -2.49], "O261": [2.57, 0.62, 1.71], "N41": [0.23, -0.52, 3.11], "Si137": [-1.23, -3.08, -0.63], "O223": [0.09, -3.13, -1.55], "Si160": [0.59, -2.32, -2.83], "N18": [1.75, 3.02, 1.69]}}, "change of HSE06's formation energy in a cell of twice the area, eV": -0.01, "higher_forms_without_the_electronic_search": {"r²SCAN": [{"eV_higher": 0.56, "net_spin_moment_mu_B": 0, "new_bonds_angstrom": {"N20–Ge265": 1.92, "Si112–O231": 1.93, "Si119–O192": 1.77, "O231–Ge265": 2.14, "O238–Ge265": 1.86}}]}}], "to_add_to_HSE06's_formation_energies_eV": {"with Si from amorphous SiO₂ that is in equilibrium with the element O": -8.58}, "charges_tried_and_not_held": {"r²SCAN": {"+2": "a hole lay in the stack's own filled states, wholly or in part", "+1": "a hole lay in the stack's own filled states, wholly or in part"}}, "agreement_of_the_functionals": {"formation_energies_of_one_sign": "3 of 3"}, "run_times": ["r²SCAN relaxation in our DFT code (264 atoms): 37 s on 16 vCPUs (AMD EPYC).", "search of the defect's forms with the learned potential PET-MAD, 2 runs (264 atoms): 254 to 386 s each on 16 vCPUs (AMD EPYC).", "r²SCAN single point with a search for lower states in our DFT code (264 atoms): 89 s on 16 vCPUs (AMD EPYC).", "r²SCAN rough single points on the proposed forms in our DFT code, 2 runs (264 atoms): 52 to 123 s each on 16 vCPUs (Intel Xeon 6975P-C, Intel Xeon Platinum 8488C).", "r²SCAN relaxation in our DFT code, 17 runs (264 atoms): 11 to 31 s each on one H100.", "relaxations with a learned potential, and not DFT, 6 runs (264 atoms): 3 to 17 s each on one shared H100.", "r²SCAN single point with a search for lower states in our DFT code, 3 runs (264 atoms): 12 to 14 s each on one H100.", "HSE06 relaxation in our DFT code (264 atoms): 22 s on one H200.", "HSE06 single point with a search for lower states in our DFT code (264 atoms): 29 s on one H200.", "HSE06 relaxation in our DFT code, 6 runs (264 to 528 atoms): 14 to 62 s each on one H100.", "HSE06 single point with a search for lower states in our DFT code, 6 runs (264 atoms): 29 to 121 s each on one H100.", "HISS single point with a search for lower states in our DFT code, 3 runs (264 atoms): 44 to 75 s each on one H100.", "HISS single point with a search for lower states in our DFT code (264 atoms): 62 s on one H200.", "TASK single point with a search for lower states in our DFT code, 3 runs (264 atoms): 11 to 15 s each on one H100.", "TASK single point with a search for lower states in our DFT code (264 atoms): 92 s on 16 vCPUs (AMD EPYC).", "HSE06 relaxation in our DFT code (528 atoms): 490 s on 60 vCPUs (Intel Xeon)."]}